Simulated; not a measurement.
{"what": "The passage of one W atom through monolayer 1H-MoS₂ with one S vacancy in the upper face, at 4% biaxial tension.", "series": ["Metals through monolayer 1H-MoS₂ with one S vacancy in the upper face, at 4% biaxial tension (the metal changes)", "W through monolayer 1H-MoS₂ with one S vacancy in the upper face, under biaxial tension (the strain changes)"], "method": "Plane-wave PAW DFT in our DFT code, with a smooth cutoff about 450 eV, Gaussian smearing of 0.01 eV, a dipole correction and a search for lower electronic states at each minimum and top. Structures, and every value that names no other method, are from r²SCAN+rVV10 on Γ alone, at its own lattice constant. The values of HSE06+rVV10, rev-vdW-DF2, RPBE are single points at those structures, and not their own minima or saddles. HSE06's rVV10 has our DFT code's own fitted damping. RPBE has no dispersion. Each value under energies includes the change that r²SCAN+rVV10 gave on a Γ-centred 3×3 k-mesh. The periodic cell is neutral, with one guest, and the sheet free-standing, with no substrate, metal film or field. Energies are static, with no zero-point or thermal terms, and with collinear spin and no spin–orbit coupling.", "search": "The learned potential PET-MAD-S 1.6 proposed the structures: it dropped the atom on up to ten spots of each face (or of one, where they're alike) and put it at 16 random places in the sheet, all within 2.5 Å of the defect's middle, and relaxed 15 ways through, of which 3 had their minima relaxed in DFT. The minima and tops given here were then relaxed in r²SCAN+rVV10, with every atom free and the cell fixed, the tops by a climbing elastic band. The atom was also dropped into the widest channel, and straight over the potential's best landing, in r²SCAN+rVV10 itself. The path is the lowest over all those hops, which may be joined through copies by symmetry. Hops that looked far lower than the highest weren't climbed. No path was tried on which the atom stays behind in place of one of the sheet's, so a lower route may exist.", "lab_check": "The barriers are unchecked, as we found no measured one for a metal's passage through a known opening. Against related measurements, mostly on supported sheets or bulk crystals, r²SCAN+rVV10 missed two of our marks. Taking a top under the free atom's energy plus 0.3 eV as passable, it gave 4 of 5 reported outcomes (3 of them inferred with DFT's help), but not the only one that was blocked, Au at bilayer silica. For K on graphene it gave a binding 46% (0.46 eV) stronger, and a height just over 7% lower, than those on graphite, against marks of 25% and 7%. It met our marks on 6 bond lengths in graphene's holes (1.2% off on average; 4 are EXAFS fits of N-doped carbon powders) and on adatoms' sites and magnetism (5 of 6 right, but not Co's site).", "known_errors": "The search can miss a lower path or minimum. A second one, with other random starts and twice the effort, moved 5 of 58 random cases' barriers by over 0.1 eV: one down by 0.4 eV (53%), and four up by 8 to 14%. Another learned potential led DFT to a barrier over 0.1 eV lower in 2 of 27 (by 4 to 5%), and to such a deeper minimum in 1 of 28 (by 7% of its binding). Cells about twice as large moved 10 barriers by 0.05 eV on average (1.5% of their mean, but 45% of the smallest), and their binding energies by up to 7%, though the cases that depend most on the k-mesh weren't among them. In 4 cases VASP, on the same structures, differed by up to 0.02 eV in the barrier (at most 8%) and up to 0.13 eV in the binding energy (29% of that one).", "definitions": "A minimum counts if the guest has pulled none of the sheet's atoms from its place and lies within 3.3 Å of the defect's axis, or else only where no other was found. A landing is the lowest such one that an atom dropped from that side relaxed into, which can lie within the sheet, or at which the proposed paths stopped at over 2.1 Å from the middle on that side, if the way from there has the same top. A barrier is the path's top over that landing, so it leaves out the energy to get away again afterwards. The binding energy is the free atom's and the empty sheet's, less that of the deepest minimum that counts, which needn't lie on the path. A height is over the sheet's middle plane, as that lies about the atom. The solid metal is bcc W.", "empty_sheet": {"cell": "Mo27S53", "unstrained_lattice_constant_A": 3.172, "faces_are_alike": false, "widest_straight_channel_radius_to_the_nuclei_A": 1.86, "cell_moment_muB": {"r²SCAN+rVV10": 0.0, "HSE06+rVV10": 0.0, "rev-vdW-DF2": 0.0, "RPBE": 0.0}, "highest_filled_and_lowest_empty_level_from_the_upper_vacuum_eV": {"r²SCAN+rVV10": [-5.86, -5.12], "HSE06+rVV10": [-6.14, -5.01]}, "about": "This is the lowest form that was found from starts near the plain cut. One whose atoms have hopped to other sites could be lower.", "largest_move_as_the_opening_relaxed_A": 0.09}, "free_atom_moment_muB": {"r²SCAN+rVV10": 6.0, "HSE06+rVV10": 6.0, "rev-vdW-DF2": 6.0, "RPBE": 6.0}, "energies": {"barrier_from_above_eV": {"r²SCAN+rVV10": 2.14, "HSE06+rVV10": 2.13, "rev-vdW-DF2": 2.12, "RPBE": 2.07}, "barrier_from_below_eV": {"r²SCAN+rVV10": 2.14, "HSE06+rVV10": 2.13, "rev-vdW-DF2": 2.12, "RPBE": 2.07}, "binding_energy_eV": {"r²SCAN+rVV10": 5.75, "HSE06+rVV10": 6.17, "rev-vdW-DF2": 6.19, "RPBE": 4.88}, "top_over_the_free_atom_eV": {"r²SCAN+rVV10": -3.61, "HSE06+rVV10": -4.04, "rev-vdW-DF2": -4.07, "RPBE": -2.81}, "deepest_minimum_over_the_solid_metal_eV": {"r²SCAN+rVV10": 2.61}, "top_over_the_solid_metal_eV": {"r²SCAN+rVV10": 4.75}}, "agreement": {"barrier_from_above": "The 4 functionals span 0.07 eV (3% of r²SCAN+rVV10's value), and agree on the sign.", "binding_energy": "The 4 functionals span 1.31 eV (23% of r²SCAN+rVV10's value), and agree on the sign.", "top_over_the_free_atom": "The 4 functionals span 1.26 eV (35% of r²SCAN+rVV10's value), and agree on the sign."}, "rates": {"about": "log₁₀ of the passages a second of an atom at the upper landing, by Arrhenius's law with an assumed, and not calculated, attempt frequency of 10¹³ per second. It leaves out getting away on the far side, and the atom's leaving by easier ways.", "at_100_C": {"r²SCAN+rVV10": -15.9, "HSE06+rVV10": -15.8, "rev-vdW-DF2": -15.6, "RPBE": -15.0, "spread_in_decades": 0.9}, "at_400_C": {"r²SCAN+rVV10": -3.0, "HSE06+rVV10": -2.9, "rev-vdW-DF2": -2.9, "RPBE": -2.5, "spread_in_decades": 0.5}}, "landing_from_above": {"height_A": 1.03, "nearest_neighbours_A": {"S": [2.4, 2.56, 2.56], "Mo": [2.44, 2.44, 2.9, 3.17]}, "guest_hirshfeld_moment_muB": 0.0, "guest_bader_charge_e": 0.71, "largest_move_of_a_sheet_atom_A": 0.47, "cell_moment_muB": {"r²SCAN+rVV10": 0.0, "HSE06+rVV10": 0.0, "rev-vdW-DF2": 0.0, "RPBE": 0.0}, "highest_filled_and_lowest_empty_level_from_the_upper_vacuum_eV": {"r²SCAN+rVV10": [-5.72, -5.1], "HSE06+rVV10": [-6.02, -5.02]}}, "landing_from_below": {"height_A": -1.12, "nearest_neighbours_A": {"S": [2.4, 2.56, 2.56], "Mo": [2.44, 2.44, 2.9, 3.17]}, "guest_hirshfeld_moment_muB": 0.0, "guest_bader_charge_e": 0.71, "largest_move_of_a_sheet_atom_A": 2.69, "cell_moment_muB": {"r²SCAN+rVV10": 0.0, "HSE06+rVV10": 0.0, "rev-vdW-DF2": 0.0, "RPBE": 0.0}, "highest_filled_and_lowest_empty_level_from_the_upper_vacuum_eV": {"r²SCAN+rVV10": [-5.85, -5.24], "HSE06+rVV10": [-6.16, -5.16]}}, "top_of_the_path": {"height_A": -1.41, "nearest_neighbours_A": {"S": [2.26, 2.32, 2.34], "Mo": [2.44, 2.57, 2.94]}, "guest_hirshfeld_moment_muB": 0.16, "guest_bader_charge_e": 0.98, "sheet_bonds_opened": ["Mo–S from 2.44 to 3.70 Å"], "largest_move_of_a_sheet_atom_A": 0.97, "cell_moment_muB": {"r²SCAN+rVV10": 0.0, "HSE06+rVV10": 0.0, "rev-vdW-DF2": 0.0, "RPBE": 0.0}, "highest_filled_and_lowest_empty_level_from_the_upper_vacuum_eV": {"r²SCAN+rVV10": [-5.68, -5.29], "HSE06+rVV10": [-5.97, -5.2]}, "energy_of_bending_the_sheet_alone_eV": 3.2}, "path": {"about": "From above to below, in r²SCAN+rVV10, without the finer mesh. Energies count from the landing from above, and the images' include the smearing's entropy.", "steps": [{"minimum_eV": 0.0, "height_A": 1.03, "nearest_neighbours_A": {"S": [2.4, 2.56, 2.56], "Mo": [2.44, 2.44, 2.9, 3.17]}}, {"hop": "climbed", "top_eV": 0.83, "images_height_A": [1.03, 1.0, 1.05, 1.1, 1.07], "images_eV": [0.0, 0.72, 0.06, 0.83, 0.82], "images_cell_moment_muB": [0.0, 0.0, 0.0, 2.0, 2.0], "its_dips_relaxed": [{"minimum_eV": 0.0, "height_A": 1.03, "nearest_neighbours_A": {"S": [2.4, 2.56, 2.56], "Mo": [2.44, 2.44, 2.91, 3.17]}}]}, {"minimum_eV": 0.82, "height_A": 1.07, "nearest_neighbours_A": {"S": [2.47], "Mo": [2.54, 2.54, 2.54]}}, {"hop": "climbed", "top_eV": 1.4, "images_height_A": [1.07, 1.05, 1.04, 0.5, 0.12], "images_eV": [0.82, 0.3, 0.02, 1.4, 1.13], "images_cell_moment_muB": [2.0, 0.0, 0.0, 0.0, 0.0], "its_dips_relaxed": [{"minimum_eV": 0.0, "height_A": 1.03, "nearest_neighbours_A": {"S": [2.4, 2.56, 2.56], "Mo": [2.44, 2.44, 2.9, 3.17]}}]}, {"minimum_eV": 1.13, "height_A": 0.12, "nearest_neighbours_A": {"S": [2.39, 2.42, 2.43, 2.54, 2.54], "Mo": [2.42, 2.42, 2.47]}}, {"hop": "climbed", "top_eV": 1.57, "images_height_A": [0.12, -0.04, -0.17, -0.09, -0.07], "images_eV": [1.13, 1.29, 1.57, 1.05, 0.8], "images_cell_moment_muB": [0.0, 0.0, 0.0, 0.0, 0.0]}, {"minimum_eV": 0.8, "height_A": -0.07, "nearest_neighbours_A": {"S": [2.35, 2.37, 2.48, 2.53, 2.58], "Mo": [2.54, 2.62, 2.66]}}, {"hop": "climbed", "top_eV": 1.62, "images_height_A": [-0.07, -0.21, -0.46, -0.61, -0.68], "images_eV": [0.8, 1.0, 1.62, 1.47, 1.31], "images_cell_moment_muB": [0.0, 0.0, 0.0, 0.0, 0.0]}, {"minimum_eV": 1.31, "height_A": -0.68, "nearest_neighbours_A": {"S": [2.29, 2.32, 2.57, 2.65, 2.75], "Mo": [2.48, 2.69, 2.74]}}, {"hop": "climbed", "top_eV": 2.11, "images_height_A": [-0.68, -0.68, -0.87, -1.41, -1.69, -1.36, -1.2, -1.12, -1.29], "images_eV": [1.31, 1.59, 1.63, 2.11, 2.01, 1.6, 0.37, 0.0, 0.82], "images_cell_moment_muB": [0.0, 0.0, 0.0, 0.0, 2.0, 2.0, 0.0, 0.0, 2.0], "its_dips_relaxed": [{"minimum_eV": 0.0, "height_A": -1.12, "nearest_neighbours_A": {"S": [2.4, 2.56, 2.56], "Mo": [2.44, 2.44, 2.9, 3.17]}}]}, {"minimum_eV": 0.82, "height_A": -1.29, "nearest_neighbours_A": {"S": [2.48], "Mo": [2.54, 2.54, 2.54]}}, {"hop": "climbed", "top_eV": 0.83, "images_height_A": [-1.29, -1.29, -1.2, -1.16, -1.12], "images_eV": [0.82, 0.83, 0.52, 0.09, 0.0], "images_cell_moment_muB": [2.0, 2.0, 0.0, 0.0, 0.0]}, {"minimum_eV": 0.0, "height_A": -1.12, "nearest_neighbours_A": {"S": [2.4, 2.56, 2.56], "Mo": [2.44, 2.44, 2.9, 3.17]}}], "crosses_this_far_from_the_axis_A": 2.0, "higher_paths_tops_eV": [2.28, 2.35]}, "structures": {"about": "Cartesian positions in Å, from r²SCAN+rVV10, of the guest and of 24 of the sheet's atoms about its way.", "cell": [[14.847, 8.572, 0.0], [-14.847, 8.572, 0.0], [0.0, 0.0, 17.0]], "empty": ["Mo 3.27 -1.89 -0.02", "Mo 1.63 0.94 -0.04", "S 3.23 0.00 1.50", "S 3.29 0.02 -1.54", "Mo 4.94 0.95 0.00", "Mo -1.63 0.94 -0.04", "S 0.00 0.00 -1.51", "Mo -3.30 3.80 0.00", "S -1.61 2.80 1.50", "S -1.66 2.84 -1.54", "Mo 0.00 3.77 -0.02", "S 1.61 2.80 1.50", "S 1.66 2.84 -1.54", "S 0.00 5.68 1.51", "S 0.00 5.71 -1.52", "Mo 3.30 3.80 0.00", "Mo -3.27 -1.89 -0.02", "S -1.62 -2.80 1.50", "S -1.62 -2.86 -1.54", "Mo 0.00 -1.89 -0.04", "S 1.62 -2.80 1.50", "S 1.62 -2.86 -1.54", "S -3.23 0.00 1.50", "S -3.29 0.02 -1.54"], "landing_from_above": ["W 0.00 0.83 1.06", "Mo 3.36 -1.90 -0.03", "Mo 2.07 1.00 -0.22", "S 3.45 0.01 1.44", "S 3.55 -0.11 -1.71", "Mo 5.09 0.93 -0.08", "Mo -2.07 1.00 -0.22", "S 0.00 0.11 -1.23", "Mo -3.34 3.80 0.01", "S -1.62 2.75 1.54", "S -1.70 2.97 -1.57", "Mo 0.00 3.83 0.03", "S 1.62 2.75 1.54", "S 1.70 2.97 -1.57", "S 0.00 5.70 1.56", "S 0.00 5.72 -1.49", "Mo 3.34 3.80 0.01", "Mo -3.36 -1.90 -0.03", "S -1.68 -2.77 1.55", "S -1.63 -2.83 -1.49", "Mo 0.00 -1.90 0.07", "S 1.68 -2.77 1.55", "S 1.63 -2.83 -1.49", "S -3.45 0.01 1.44", "S -3.55 -0.11 -1.71"], "landing_from_below": ["W 0.00 0.83 -1.10", "Mo 3.36 -1.90 0.00", "Mo 2.07 1.00 0.18", "S 3.55 -0.11 1.67", "S 3.45 0.00 -1.48", "Mo 5.09 0.93 0.04", "Mo -2.07 1.00 0.18", "S 0.00 0.11 1.19", "Mo -3.34 3.80 -0.05", "S -1.70 2.97 1.53", "S -1.62 2.75 -1.58", "Mo 0.00 3.83 -0.07", "S 1.70 2.97 1.53", "S 1.62 2.75 -1.58", "S 0.00 5.72 1.45", "S 0.00 5.70 -1.60", "Mo 3.34 3.80 -0.05", "Mo -3.36 -1.90 0.00", "S -1.63 -2.83 1.45", "S -1.68 -2.77 -1.59", "Mo 0.00 -1.90 -0.11", "S 1.63 -2.83 1.45", "S 1.68 -2.77 -1.59", "S -3.55 -0.11 1.67", "S -3.45 0.01 -1.48"], "top_of_the_path": ["W 0.23 2.26 -1.63", "Mo 3.34 -1.95 -0.05", "Mo 2.03 0.88 -0.44", "S 3.30 0.00 1.41", "S 3.65 -0.20 -1.71", "Mo 5.07 0.90 -0.03", "Mo -1.88 0.86 -0.14", "S -0.05 -0.06 -1.50", "Mo -3.45 3.85 0.05", "S -1.77 2.79 1.44", "S -1.98 2.99 -1.65", "Mo -0.30 4.04 -0.05", "S 1.57 2.80 1.04", "S 2.40 2.62 -2.14", "S 0.01 5.83 1.58", "S -0.10 5.89 -1.54", "Mo 3.43 3.80 -0.19", "Mo -3.33 -1.90 0.00", "S -1.62 -2.79 1.49", "S -1.71 -2.92 -1.56", "Mo 0.00 -2.01 -0.14", "S 1.62 -2.80 1.46", "S 1.70 -2.93 -1.59", "S -3.31 -0.02 1.54", "S -3.47 -0.04 -1.58"]}, "run_times": ["relaxation with r²SCAN+rVV10 in our DFT code (3 atoms): 6 s on 8 vCPUs (AMD EPYC).", "starting structures, relaxed by the learned potential PET-MAD-S 1.6 (80 atoms): 50 s on 4 vCPUs (AMD EPYC).", "r²SCAN+rVV10 relaxations in our DFT code, with searches for lower electronic states, 38 runs (80 to 81 atoms): 116 to 3,225 s each on 16 vCPUs (AMD EPYC, AMD EPYC 9755, Intel Xeon).", "a search for resting places and paths, by the learned potential PET-MAD-S 1.6 (81 atoms): 1,802 s on 8 vCPUs (Intel Xeon).", "r²SCAN+rVV10 climbing elastic band in our DFT code, with a search for lower electronic states at its top, 12 runs (81 atoms): 1,419 to 11,398 s each on 16 vCPUs (AMD EPYC, AMD EPYC 9755, Intel Xeon).", "single points in our DFT code, with searches for lower electronic states, by r²SCAN+rVV10, rev-vdW-DF2, RPBE, 5 runs (1 to 81 atoms): 36 to 1,035 s each on 16 vCPUs (AMD EPYC, Intel Xeon).", "HSE06+rVV10 single point in our DFT code, started from r²SCAN+rVV10's, with searches for lower electronic states, 3 runs (81 atoms): 2,856 to 4,080 s each on 16 vCPUs (Intel Xeon).", "single points in our DFT code, with searches for lower electronic states, by r²SCAN+rVV10 (80 atoms): 367 s on 16 vCPUs (AMD EPYC).", "HSE06+rVV10 single point in our DFT code, started from r²SCAN+rVV10's, with searches for lower electronic states, 2 runs (1 to 80 atoms): 16 to 89 s each on one H200.", "r²SCAN+rVV10 relaxation of the solid metal in our DFT code (1 atoms): 9 s on 8 vCPUs (AMD EPYC)."]}